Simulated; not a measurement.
{"formula": "Zr3N", "space_group": "R-3c", "property": "plasma frequency and Fermi velocity", "method": {"name": "r²SCAN", "program": "The DFT code and BoltzTraP2 26.3.1", "known_error": "In our tests on 28 metals, its plasma frequencies missed the measured ones by 13% in the median and were mostly too high, most of all in the magnets Fe and FeSn, at 1.7 and 2.6 times the measured."}, "notes": ["BoltzTraP2 interpolated the bands from 366 irreducible k-points. The sums over the Fermi surface are at 300 K, without spin–orbit coupling. The plasma frequency is Drude's, unscreened. All electrons are taken to have one mean free path λ, which isn't calculated. Correlations that make electrons heavier are left out."], "values": {"plasma_frequency_eV": 3.0, "rms_fermi_velocity_1e5_m_per_s": 2.84, "resistivity_times_mean_free_path_1e-16_ohm_m2": 16.0, "lowest_plasma_frequency_eV": 2.7, "highest_plasma_frequency_eV": 3.52, "resistivity_times_mean_free_path_along_best_axis_1e-16_ohm_m2": 12.0, "resistivity_times_mean_free_path_along_worst_axis_1e-16_ohm_m2": 19.2}, "structure": {"cell": {"a": 5.672, "c": 15.718}, "sites": [["Zr", "18e", 0.3488, 0, 0.25], ["N", "6b", 0, 0, 0]], "relaxed_in": "r²SCAN", "starting_structure": "a calculated one, made by putting other elements into a structure from the Materials Project or the Crystallography Open Database and relaxing it with the learned potential PET-OMat"}, "ground_state": {"method": "r²SCAN", "program": "dft", "energy_above_hull_meV_per_atom": 13, "magnetic_order": "none"}, "notes_on_the_results": {"notes": ["The plasma frequency is 2.70 eV in the ab plane and 3.52 along c, with a root mean square of 3.00.", "The resistivity times λ is 19.2 × 10⁻¹⁶ Ω m² in the ab plane and 12.0 along c, with a harmonic mean of 16.0."]}, "run_times": {"this_property": ["r²SCAN single point with band energies (8 atoms, 7×7×7 k-mesh, bands at 55 k-points): 11 s on 4 vCPUs (AMD EPYC).", "r²SCAN single point with band energies, 4 runs (8 atoms, 7×7×7 k-mesh): from 8 s (bands at 189 k-points) to 11 s (bands at 366 k-points) on 16 vCPUs (AMD EPYC), summing to 38 s.", "BoltzTraP2, band interpolation and Boltzmann transport, 3 runs (8 atoms): from 3 s (6 bands, 55 irreducible k-points) to 3 s (7 bands, 366 irreducible k-points) on 4 vCPUs (Intel Xeon), summing to 9 s.", "Together these used 11 vCPU-minutes."]}}